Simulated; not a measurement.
{"formula": "Gd5Ir2", "space_group": "C2/c", "property": "orbital make-up of the electronic states", "method": {"name": "r²SCAN, with Löwdin's projections of the states", "program": "our DFT code", "known_error": "In our tests on 61 crystals, our DFT code and VASP agreed within 0.05 eV on a centre and 1 point on a share nine times in ten, but another choice of orbitals often changes a share by 10 to 60% of itself, and typically moves a centre by 0.1 eV, or by 0.3 for an early metal's d and 0.7 for a metal's p."}, "notes": ["Our DFT code projects the states on free atoms' orbitals, made orthogonal by Löwdin's method, and our own script averages over energy, so counts and shares are approximate.", "A shell's centre is the mean energy of the middle 80% of its filled states, over all its element's atoms, and its marks are the means around their 10% and 90% points. Its count includes its share of the bonds, so a formally empty shell has one too.", "r²SCAN puts Gd's filled 4f states about 3 eV too high, and its empty ones too low.", "Energies are from the Fermi level, and states are counted down to −12 eV, or −17 for Gd 5d. A shell may have gaps between its marks, so its centre is a mean and needn't be a level. Weight in a distant band can pull a mark far out, and the centre too.", "Densities of states are of both spins, and are converged to about 5%, except beside narrow peaks and in dips. Those at the Fermi level are averaged over about 0.1 eV, so beside a steep edge they take in its tail.", "The rest of the states lies in shells that aren't named, such as most elements' outer s, or in no orbital, as between the atoms. Most metals' empty p shells aren't projected on, so their neighbours' counts and shares take in part of that weight.", "The d shell of Gd is wide enough to take in part of the neighbours' states, so its weight in the filled states and at the Fermi level can be too high.", "These states are calculated without spin–orbit coupling, which would split Gd 4f and Ir 5d.", "The remaining notes are on the crystal's structure and ground state.", "r²SCAN can choose the wrong magnetic order in a metal."], "caution": "The crystal's structure or ground state is in some doubt; see the notes after the results.", "structure": {"cell": {"a": 16.251, "b": 6.543, "c": 7.175, "beta": 97.27}, "sites": [["Gd", "4e", 0, 0.0699, 0.25], ["Gd", "8f", 0.0931, 0.3896, 0.9184], ["Gd", "8f", 0.2167, 0.0703, 0.315], ["Ir", "8f", 0.1129, 0.2119, 0.575]], "relaxed_in": "r²SCAN", "starting_structure": "a calculated one from the Open Quantum Materials Database"}, "values": {"filled_shells": {"Gd 5d": {"electrons_per_atom": 2.1, "centre_eV": -1.96, "lower_mark_eV": -3.7, "upper_mark_eV": -0.3}, "Gd 4f": {"electrons_per_atom": 7.0, "centre_eV": -5.38, "lower_mark_eV": -5.5, "upper_mark_eV": -5.3}, "Ir 5d": {"electrons_per_atom": 8.0, "centre_eV": -2.78, "lower_mark_eV": -3.4, "upper_mark_eV": -2.1}}, "states_at_the_fermi_level_per_eV_per_atom": 0.74, "mean_states_per_eV_per_atom_in_ranges_from_the_fermi_level": {"−1.5 to 0 eV": 0.64, "−0.3 to 0 eV": 0.82, "0 to 0.3 eV": 0.79, "0 to 1.5 eV": 1.23}, "shares_at_the_fermi_level_percent": {"Gd 5d": 72, "Ir 5d": 8, "Gd 4f": 2, "the rest": 17}, "states_at_the_fermi_level_per_eV_per_atom_of_its_element": {"Gd 5d": 0.74, "Gd 4f": 0.024, "Ir 5d": 0.21}}, "ground_state": {"method": "r²SCAN", "program": "our DFT code", "energy_above_hull_meV_per_atom": 0, "magnetic_order": "antiferromagnetic", "kind_of_order_is_decided_in_this_method": false}, "notes_on_the_results": {"notes": ["Within 1.5 eV of the Fermi level the density of states, per eV and atom and averaged over about 0.1 eV, is highest (3.63) at the upper end of that range. Within 1.5 eV of the Fermi level it is lowest (0.34) at the lower end of that range.", "The remaining notes are on the crystal's structure and ground state.", "The magnetic order is undecided, since the lowest states are too close to rank with confidence."]}, "run_times": {"this_property": ["Our DFT code, r²SCAN single point with density of states (28 atoms, 90 k-points, 360-point k-mesh for the density of states, spin-polarised): 7.2 min on 16 vCPUs (AMD EPYC)."]}}